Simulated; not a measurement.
{"material": "amorphous SiO₂/largely crystalline HfO₂ with an oxide layer of 50% In and 50% Nb, at 10.9×10¹⁴ cations/cm²", "family": "thinner and thicker dipole layers between amorphous silica and largely crystalline hafnia", "design": {"dopant": "Nb", "codopant": "In", "share": 50, "cations": 12}, "added_cations_1e14_per_cm2": {"In": 5.44, "Nb": 5.44}, "method": "Learned potentials made this structure. NEP89 quenched the two films, and PET-MAD relaxed them, and then, with every mass set to 25 u, melted the middle of the stack at 5000 K, held it at 3200 K for 4.5 ps, cooled it to 1400 K in 9 ps and then to 100 K, and relaxed it. r²SCAN at 500 eV (PAW, Γ point, dipole correction) then relaxed it for up to 12 steps, towards 0.12 eV/Å. Atoms tagged 0 stayed where the potentials put them, and those tagged 2 moved as one body. The undoped stacks' and crystalline oxides' values were calculated beforehand in the DFT code, with the same PAW files. A threshold shift is the vacuum step of a blank, which is the same stack with a layer of HfO₂, less this stack's. The blank's layer has as many cations as this one. What HSE06 adds to the blank is taken from a blank with eight. No cell was tested for whether bonds still join the silica to the hafnia.", "check_against_measurements": "At this dose the method failed its check. With La, Al and Y, mean shifts from the blank were 0.37 V off, where predicting no shift gives 0.29, though the three came out in the measured order. From the stack with no layer, which wasn't the check's zero, they were 0.20 V off. The measured values were interpolated or scaled from other doses, and the other elements and quantities are unchecked at this one. No measured shift was compared for In. No measured shift was compared for Nb.", "limits": "There is no silicon channel, gate metal or fixed charge, and the layer was put at the interface by hand. The potentials have no explicit long-range electrostatics. PET-MAD's energies favour large dipoles more than r²SCAN's do, so it probably exaggerates differences between layers. The slab's free faces can set its gap. The melt's height is fixed by an assumed volume for each oxide, which the added thickness mostly repeats.", "note": "This is one small glass. Its step scatters from glass to glass by 0.6 to 1.2 V, depending on the layer, so only the mean of many is a prediction. A state's shares are as the DFT code divides it among the atoms, and another division would give other shares.", "zero_of_the_shifts": "The blank only adds HfO₂ to HfO₂, which should shift nothing, yet its vacuum step lies 0.41 ± 0.05 V from that of the stack with no layer, for an unknown cause. So the zero of these shifts is unsure by about that much, and those from the blank were mostly more negative than the measured ones. This layer's mean shift is negative from the blank and positive from the stack with no layer, so the calculation doesn't show which way it moves a threshold.", "threshold_shift_of_all_cells_V": {"mean": -0.185, "standard_error": 0.071, "cells": 127, "mean_from_the_stack_with_no_layer": 0.226}, "r2SCAN": {"vacuum_step_hafnia_less_silica_eV": -0.543, "slab_gap_eV": 2.549, "highest_filled_state_shares": {"O": 0.94, "Si": 0.0, "Hf": 0.06, "In": 0.0, "Nb": 0.0}, "lowest_empty_state_shares": {"O": 0.54, "Si": 0.06, "Hf": 0.02, "In": 0.35, "Nb": 0.03}, "threshold_shift_V": -0.554, "largest_force_left_eV_per_angstrom": 0.229, "dopants": {"In": {"effective_coordination_number": 4.68, "oxygen_bond_angstrom": 2.123, "share_of_its_oxygens_on_Si": 0.61, "share_of_its_oxygens_on_Hf": 0.35}, "Nb": {"effective_coordination_number": 4.7, "oxygen_bond_angstrom": 1.933, "share_of_its_oxygens_on_Si": 0.08, "share_of_its_oxygens_on_Hf": 0.68}}, "Si_O_Si_bridges": 41, "oxygens_on_one_Si": 14, "O_O_bonds": 0}, "structure_from_the_learned_potentials": {"cell_angstrom": [10.5, 10.5, 31.0], "elements": "O O Si O Si Si Si O O O O Si O O O O O O O Si O Si O Si O Si Si O O Si O Si O O O O O Si O O Si O Si Si O O Si O O O O Si Si O O O Si O Si O O O O O O O O Si O Si Si O O O O O Hf O O Hf Hf Hf O O Hf O O O O O Hf O O Hf Hf Hf Hf O O O O O Hf O Hf O O O Hf O O O O O O O Hf Hf Hf Hf Hf O Hf Hf O O O O O O Hf O O Hf O O O Hf O O Hf O O O O In In Nb In O In O O O Nb O In In Nb O O O O O O O O O O O O O Nb O O Nb O O O Nb", "tags": "101011100100100101101010100100100100001110111010000001001110011101100010112121111111211222211212121111211221211222221111112121111111211112211111111111111111111111111111111111111111", "positions_angstrom": [[3.373, 1.162, 9.876], [4.858, 1.587, 7.558], [5.022, 6.861, 9.485], [4.294, 5.002, 6.636], [9.738, 1.468, 10.68], [2.037, 0.691, 10.683], [3.837, 3.637, 14.737], [9.667, 4.363, 6.041], [8.791, 8.791, 8.184], [1.692, 9.61, 10.601], [9.619, 6.216, 7.704], [8.195, 3.984, 6.662], [4.564, 5.929, 10.797], [8.882, 0.385, 5.089], [7.023, 5.058, 6.305], [9.002, 2.86, 10.624], [2.601, 3.229, 5.825], [0.781, 1.603, 10.212], [6.446, 3.412, 10.16], [2.325, 1.642, 5.926], [2.724, 2.529, 14.255], [7.65, 1.052, 5.935], [2.243, 1.225, 12.216], [9.894, 7.629, 8.44], [5.488, 8.979, 12.519], [5.708, 5.776, 6.893], [1.197, 8.036, 6.165], [8.731, 9.416, 13.959], [0.794, 8.129, 7.762], [0.125, 5.529, 6.61], [5.924, 8.06, 10.123], [8.999, 10.402, 8.19], [2.305, 1.253, 7.529], [5.866, 8.704, 15.147], [0.942, 1.291, 5.183], [7.701, 0.554, 7.487], [5.988, 5.991, 8.481], [3.509, 1.893, 8.435], [7.868, 9.31, 11.456], [7.131, 6.938, 12.26], [2.182, 2.788, 12.717], [0.524, 9.231, 5.312], [6.6, 8.31, 11.578], [4.763, 8.937, 13.97], [8.311, 5.266, 10.661], [8.339, 3.732, 8.258], [0.88, 8.244, 11.054], [3.242, 3.494, 8.445], [4.696, 9.592, 7.001], [5.389, 7.23, 6.232], [7.774, 2.646, 5.882], [4.857, 0.524, 6.3], [4.173, 8.086, 6.909], [7.333, 4.444, 12.987], [3.883, 7.493, 8.403], [3.593, 0.827, 5.316], [7.977, 3.857, 9.861], [0.939, 6.126, 15.085], [8.16, 5.671, 12.25], [1.544, 5.079, 7.27], [6.196, 0.616, 5.402], [9.552, 0.766, 12.145], [0.731, 3.452, 12.868], [10.299, 7.631, 10.006], [0.556, 6.672, 5.544], [9.085, 0.397, 9.686], [1.814, 7.104, 11.601], [10.387, 0.167, 5.669], [2.803, 8.039, 6.048], [2.924, 4.26, 7.04], [9.076, 9.744, 12.428], [10.269, 0.291, 7.28], [5.045, 2.783, 22.557], [8.418, 1.209, 23.084], [6.044, 4.57, 24.087], [0.765, 4.56, 21.775], [1.77, 6.316, 25.064], [4.978, 6.288, 22.654], [7.293, 2.994, 21.286], [1.435, 6.498, 21.337], [6.858, 6.76, 19.392], [7.064, 3.825, 15.036], [3.594, 5.913, 17.252], [8.428, 7.976, 23.156], [9.455, 1.067, 24.842], [10.051, 2.549, 20.97], [10.156, 10.198, 20.883], [6.043, 1.069, 24.094], [8.241, 2.817, 25.188], [3.099, 8.068, 25.025], [6.932, 6.322, 23.469], [3.492, 4.042, 21.186], [7.369, 10.056, 16.934], [1.77, 9.813, 25.067], [4.048, 8.06, 23.162], [6.933, 2.818, 23.469], [1.722, 2.938, 21.066], [8.239, 6.312, 25.184], [5.504, 5.156, 19.373], [8.188, 5.015, 19.023], [3.276, 5.145, 14.446], [0.564, 8.194, 22.21], [9.456, 4.568, 24.829], [2.414, 1.083, 21.548], [10.306, 8.482, 18.12], [3.095, 1.066, 25.015], [0.018, 2.81, 24.125], [3.096, 8.115, 21.278], [6.933, 9.82, 23.472], [8.503, 4.595, 23.0], [2.53, 6.241, 23.153], [8.238, 9.814, 25.194], [0.017, 6.315, 24.128], [0.017, 9.813, 24.137], [6.042, 8.069, 24.096], [0.73, 4.563, 25.901], [4.006, 4.571, 23.206], [3.924, 1.024, 23.153], [3.069, 7.751, 18.912], [9.257, 4.483, 21.047], [5.294, 3.269, 20.424], [7.666, 9.768, 21.588], [9.455, 8.068, 24.837], [9.192, 8.274, 21.28], [3.097, 4.569, 25.013], [3.822, 3.142, 18.778], [4.76, 1.333, 20.247], [2.544, 9.781, 23.221], [8.635, 8.036, 19.266], [9.547, 8.205, 16.282], [2.6, 7.12, 15.725], [4.971, 9.834, 22.649], [0.729, 1.068, 25.911], [8.671, 1.04, 21.037], [1.511, 8.686, 14.855], [9.105, 2.339, 17.86], [1.042, 8.256, 19.756], [1.768, 2.815, 25.062], [0.728, 8.062, 25.909], [7.32, 6.599, 21.339], [1.676, 9.657, 21.244], [5.18, 0.427, 17.72], [6.236, 2.914, 18.418], [2.533, 2.878, 23.211], [9.904, 6.364, 20.897], [5.403, 3.951, 11.769], [0.124, 4.333, 14.597], [3.673, 1.031, 18.748], [9.104, 10.246, 15.81], [4.061, 3.275, 16.264], [10.182, 7.65, 14.356], [3.907, 8.427, 16.866], [8.874, 4.506, 15.767], [2.52, 6.091, 19.747], [7.023, 1.4, 17.732], [0.138, 4.337, 19.064], [2.153, 0.165, 14.915], [3.255, 6.104, 12.51], [5.834, 8.717, 17.066], [0.256, 0.964, 15.434], [10.345, 10.447, 17.815], [2.901, 9.952, 19.347], [6.877, 7.266, 17.312], [2.48, 0.991, 16.913], [3.978, 10.304, 14.187], [10.392, 8.753, 12.281], [1.613, 1.928, 19.111], [7.669, 0.797, 19.334], [1.545, 7.623, 17.433], [6.125, 4.821, 16.388], [5.242, 3.449, 13.896], [0.626, 3.4, 16.591], [4.693, 4.503, 17.656], [7.342, 2.066, 15.857], [5.252, 8.034, 19.05], [9.389, 4.171, 17.799], [9.446, 5.986, 13.186], [3.245, 3.815, 11.967], [3.824, 7.578, 13.976], [0.77, 1.668, 17.402]]}, "structure_after_r2SCAN": {"cell_angstrom": [10.5, 10.5, 31.0], "elements": "O O Si O Si Si Si O O O O Si O O O O O O O Si O Si O Si O Si Si O O Si O Si O O O O O Si O O Si O Si Si O O Si O O O O Si Si O O O Si O Si O O O O O O O O Si O Si Si O O O O O Hf O O Hf Hf Hf O O Hf O O O O O Hf O O Hf Hf Hf Hf O O O O O Hf O Hf O O O Hf O O O O O O O Hf Hf Hf Hf Hf O Hf Hf O O O O O O Hf O O Hf O O O Hf O O Hf O O O O In In Nb In O In O O O Nb O In In Nb O O O O O O O O O O O O O Nb O O Nb O O O Nb", "tags": "101011100100100101101010100100100100001110111010000001001110011101100010112121111111211222211212121111211221211222221111112121111111211112211111111111111111111111111111111111111111", "positions_angstrom": [[3.374, 1.161, 9.872], [4.858, 1.587, 7.558], [5.052, 6.916, 9.455], [4.294, 5.002, 6.636], [9.768, 1.61, 10.606], [2.0, 0.759, 10.642], [3.889, 3.738, 14.589], [9.667, 4.363, 6.041], [8.791, 8.791, 8.184], [1.595, 9.697, 10.53], [9.619, 6.216, 7.704], [8.195, 3.984, 6.662], [4.611, 6.058, 10.807], [8.882, 0.385, 5.089], [7.023, 5.058, 6.305], [9.053, 3.012, 10.605], [2.601, 3.229, 5.825], [0.805, 1.724, 10.118], [6.47, 3.462, 10.141], [2.325, 1.642, 5.926], [2.761, 2.647, 14.099], [7.65, 1.052, 5.935], [2.124, 1.296, 12.18], [9.894, 7.629, 8.44], [5.377, 9.04, 12.332], [5.708, 5.776, 6.893], [1.197, 8.036, 6.165], [8.57, 9.637, 13.814], [0.794, 8.129, 7.762], [0.125, 5.529, 6.61], [5.963, 8.155, 9.972], [8.999, 10.402, 8.19], [2.305, 1.253, 7.529], [5.836, 9.002, 14.98], [0.942, 1.291, 5.183], [7.701, 0.554, 7.487], [5.988, 5.991, 8.481], [3.509, 1.893, 8.435], [7.747, 9.603, 11.312], [7.24, 7.191, 12.125], [2.191, 2.915, 12.566], [0.524, 9.231, 5.312], [6.577, 8.492, 11.432], [4.718, 9.152, 13.816], [8.292, 5.407, 10.53], [8.339, 3.732, 8.258], [0.804, 8.342, 11.03], [3.242, 3.494, 8.445], [4.696, 9.592, 7.001], [5.389, 7.23, 6.232], [7.774, 2.646, 5.882], [4.857, 0.524, 6.3], [4.173, 8.086, 6.909], [7.304, 4.692, 12.853], [3.883, 7.493, 8.403], [3.593, 0.827, 5.316], [7.976, 3.943, 9.836], [0.961, 6.457, 14.924], [8.177, 5.87, 12.101], [1.544, 5.079, 7.27], [6.196, 0.616, 5.402], [9.558, 0.932, 12.073], [0.77, 3.63, 12.707], [10.278, 7.623, 9.998], [0.556, 6.672, 5.544], [9.13, 0.5, 9.642], [1.765, 7.265, 11.639], [10.387, 0.167, 5.669], [2.803, 8.039, 6.048], [2.924, 4.26, 7.04], [8.975, 9.943, 12.3], [10.269, 0.291, 7.28], [5.003, 3.49, 22.301], [8.355, 1.944, 22.85], [5.964, 5.287, 23.861], [0.747, 5.25, 21.407], [1.69, 7.033, 24.838], [4.897, 7.038, 22.438], [7.218, 3.621, 21.034], [1.36, 7.243, 21.164], [6.856, 7.227, 19.196], [7.121, 4.126, 14.875], [3.494, 6.218, 16.858], [8.353, 8.638, 22.885], [9.375, 1.784, 24.616], [9.959, 3.323, 20.595], [10.116, 10.996, 20.705], [5.963, 1.786, 23.868], [8.161, 3.534, 24.962], [3.019, 8.785, 24.799], [6.852, 7.039, 23.243], [3.453, 4.74, 20.956], [7.281, 10.417, 16.798], [1.69, 10.53, 24.841], [3.982, 8.798, 22.937], [6.853, 3.535, 23.243], [1.678, 3.795, 20.36], [8.159, 7.028, 24.958], [5.493, 5.628, 19.029], [8.351, 5.582, 18.813], [3.312, 5.189, 14.157], [0.528, 8.964, 22.03], [9.376, 5.285, 24.603], [2.298, 1.963, 21.168], [10.188, 8.949, 17.942], [3.015, 1.782, 24.789], [-0.062, 3.526, 23.9], [3.015, 8.856, 21.05], [6.853, 10.536, 23.246], [8.432, 5.239, 22.8], [2.452, 6.95, 22.932], [8.158, 10.53, 24.969], [-0.063, 7.032, 23.902], [-0.063, 10.53, 23.911], [5.962, 8.786, 23.87], [0.65, 5.28, 25.676], [3.92, 5.277, 22.987], [3.816, 1.793, 22.941], [3.04, 8.487, 18.822], [9.162, 5.237, 20.884], [5.198, 3.852, 20.222], [7.642, 10.495, 21.382], [9.375, 8.785, 24.612], [9.206, 9.084, 21.074], [3.017, 5.286, 24.788], [3.593, 3.733, 18.649], [4.742, 1.915, 19.952], [2.455, 10.591, 22.961], [8.517, 8.617, 19.117], [9.461, 8.545, 16.124], [2.461, 7.614, 15.654], [4.9, 10.557, 22.421], [0.649, 1.785, 25.685], [8.602, 1.834, 20.806], [1.378, 9.053, 14.62], [9.166, 2.907, 17.725], [0.901, 9.0, 19.591], [1.689, 3.531, 24.836], [0.648, 8.779, 25.683], [7.238, 6.89, 21.119], [1.61, 10.487, 21.018], [5.084, 0.868, 17.476], [6.08, 3.35, 18.12], [2.594, 3.567, 23.086], [9.839, 7.11, 20.746], [5.36, 4.005, 11.695], [0.16, 4.676, 14.341], [3.603, 1.658, 18.468], [8.968, 10.618, 15.582], [4.06, 3.479, 16.153], [10.078, 7.905, 14.24], [3.837, 8.85, 16.746], [8.871, 4.907, 15.584], [2.476, 6.811, 19.568], [6.885, 1.795, 17.536], [0.468, 4.888, 18.658], [2.115, 0.475, 14.635], [3.29, 6.337, 12.472], [5.789, 9.1, 16.896], [0.163, 1.28, 15.13], [10.142, 10.884, 17.536], [2.847, 10.614, 19.173], [6.793, 7.615, 17.117], [2.388, 1.282, 16.627], [3.954, 10.531, 13.952], [10.237, 8.884, 12.166], [1.517, 2.368, 18.684], [7.643, 1.335, 19.102], [1.482, 8.156, 17.334], [6.032, 5.181, 16.05], [5.309, 3.489, 13.795], [0.624, 3.762, 16.236], [4.648, 4.936, 17.369], [7.448, 2.354, 15.692], [5.245, 8.533, 18.88], [9.544, 4.676, 17.569], [9.488, 6.154, 13.018], [3.274, 3.78, 11.724], [3.773, 7.806, 13.942], [0.672, 2.012, 17.019]]}, "run_times": ["melt and quench of 2 cells with the learned potential PET-MAD, 64 runs (180 atoms): 2,372 to 5,645 s each on 4 vCPUs (AMD EPYC, Intel Xeon).", "r²SCAN relaxation, 128 runs (180 atoms): 135 to 1,018 s each on 16 vCPUs (AMD EPYC, Intel Xeon).", "HSE06 single point, 4 runs (180 atoms): 771 to 895 s each on 16 vCPUs (AMD EPYC)."]}